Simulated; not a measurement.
{"formula": "MgSO3", "space_group": "R-3", "property": "band gap under pressure", "method": {"name": "r²SCAN, from cells of slightly less and more volume with the shape and atoms relaxed, at 0 K", "program": "dft", "known_error": "In our tests of r²SCAN on nine mostly stiff crystals without moments, the gap's dE/d ln V was on average 1.0 eV from the measured one and its dE/dP 7 meV per GPa, though a soft crystal's error per GPa can be many times that."}, "notes": ["The remaining notes are on the crystal's structure and ground state.", "The gap in r²SCAN is typically 20 to 30% too narrow, by our tests."], "caution": "The crystal's structure or ground state is in some doubt; see the notes after the results.", "values": {"gap_slope_with_pressure_meV_per_GPa": -31.2, "gap_slope_with_log_volume_eV": 2.46, "least_direct_gap_slope_with_log_volume_eV": 2.11, "hydrostatic_bulk_modulus_GPa": 78.7}, "structure": {"cell": {"a": 12.589, "c": 7.743}, "sites": [["Mg", "18f", 0.0439, 0.2721, 0.0852], ["S", "18f", 0.0129, 0.1687, 0.6961], ["O", "18f", 0.0163, 0.7341, 0.3721], ["O", "18f", 0.0402, 0.8551, 0.1191], ["O", "18f", 0.0891, 0.8469, 0.7259]], "relaxed_in": "r²SCAN", "starting_structure": "a calculated one from the Materials Project"}, "ground_state": {"method": "r²SCAN", "program": "dft", "energy_above_hull_meV_per_atom": 76, "band_gap_eV": 5.32, "magnetic_order": "none"}, "notes_on_the_results": {"notes": ["With 2% less and more volume (steps of 0.02 in ln V), and the shape and atoms relaxed, the pressure changes by +1.65 and −1.50 GPa, which is a bulk modulus of 78.7 GPa. Each 1% of volume changes a by 0.34% and c by 0.32%.", "The r²SCAN gap changes by −52 meV when squeezed and by +47 meV when stretched, so dE/d ln V is 2.46 eV and dE/dP is −31.2 meV per GPa.", "The least direct gap changes by −44 meV when squeezed and by +40 meV when stretched, so its dE/d ln V is 2.11 eV and its dE/dP is −26.9 meV per GPa.", "The remaining notes are on the crystal's structure and ground state.", "Learned potentials relaxed some other structures of this formula and put them higher, and DFT didn't calculate them, so one may still be lower."]}, "run_times": {"this_property": ["r²SCAN relaxation in a fixed cell, 5 runs (30 atoms, 5×5×5 k-mesh): from 12 s (2 steps) to 19 s (5 steps) on 16 vCPUs (AMD EPYC), summing to 76 s.", "r²SCAN single point with band energies, 3 runs (30 atoms, 3×3×3 k-mesh, bands at 17 k-points): 4 to 7 s each on 16 vCPUs, summing to 15 s.", "Together these used 24 vCPU-minutes."]}}